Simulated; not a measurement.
{"formula": "RbLi2Ga2(BO3)3", "space_group": "P2/c", "property": "dielectric response", "method": {"name": "r²SCAN perturbation theory, at 0 K", "program": "dft", "known_error": "In our tests against measurements, in r²SCAN, electronic permittivities of main-group and closed-shell compounds were typically 4% too high (65 crystals), and static ones under 20 were 4% off (85, mostly measured at room temperature)."}, "notes": ["The indices and the reflectance, at normal incidence, hold well below the gap and above the vibrations, and the polarisability is by Clausius and Mossotti's relation. A single permittivity is a mean over directions, and the single index and the reflectance follow from the mean electronic permittivity. The principal indices are listed lowest first, and the birefringence is their spread.", "Tensors have x along a and y in the plane of a and b, and a Born tensor is that of the atom at its site's listed position, with a row for each direction of the field. An element's sites are numbered in the structure's order.", "The listed frequencies are harmonic, at Γ and transverse, with each degenerate set given once. Stability away from Γ wasn't calculated.", "The remaining notes are on the crystal's structure and ground state.", "The gap in r²SCAN is typically 20 to 30% too narrow, by our tests."], "values": {"static_permittivity": 6.63, "electronic_permittivity": 2.64, "ionic_permittivity": 3.99, "refractive_index": 1.62, "principal_refractive_indices": [1.558, 1.655, 1.659], "birefringence": 0.101, "reflectance_below_the_gap": 0.057, "electronic_polarisability_Å3_per_formula_unit": 16.7, "static_permittivity_tensor": [[7.86, 0, 0.29], [0, 6.33, 0], [0.29, 0, 5.71]], "electronic_permittivity_tensor": [[2.59, 0, 0.16], [0, 2.74, 0], [0.16, 0, 2.59]], "born_charges_e": [{"site": "Rb", "mean": 1.26, "tensor": [[1.16, 0, 0.03], [0, 1.24, 0], [0.08, 0, 1.38]]}, {"site": "Li", "mean": 1.04, "tensor": [[1.01, 0.05, 0], [0.06, 1.08, -0.04], [-0.05, -0.02, 1.03]]}, {"site": "Ga", "mean": 2.74, "tensor": [[2.85, -0.06, 0.25], [0.15, 2.85, 0.21], [0.31, -0.12, 2.52]]}, {"site": "B1", "mean": 2.07, "tensor": [[1.22, 0, 1.07], [0, 2.48, 0], [1.03, 0, 2.52]]}, {"site": "B2", "mean": 2.08, "tensor": [[1.86, -0.44, 0.99], [-0.13, 2.8, 0.54], [0.84, -0.01, 1.59]]}, {"site": "O1", "mean": -1.59, "tensor": [[-1.16, 0, -0.18], [0, -2.19, 0], [-0.17, 0, -1.43]]}, {"site": "O2", "mean": -1.65, "tensor": [[-2.14, 0.41, -0.45], [0.32, -1.43, 0.16], [-0.42, 0.2, -1.38]]}, {"site": "O3", "mean": -1.71, "tensor": [[-1.26, -0.23, 0], [-0.24, -2.54, -0.16], [-0.04, -0.27, -1.34]]}, {"site": "O4", "mean": -1.65, "tensor": [[-1.43, -0.11, -0.48], [-0.18, -2.02, -0.65], [-0.4, -0.48, -1.51]]}, {"site": "O5", "mean": -1.71, "tensor": [[-1.49, -0.2, -0.78], [-0.15, -1.51, -0.34], [-0.72, -0.39, -2.14]]}], "infrared_active_frequencies_cm-1": [57, 63, 72, 72, 95, 126, 137, 156, 165, 185, 187, 213, 235, 246, 259, 264, 286, 372, 374, 413, 413, 436, 444, 453, 479, 506, 532, 540, 567, 581, 636, 638, 651, 693, 694, 706, 732, 753, 763, 961, 964, 979, 1173, 1231, 1235, 1332, 1360, 1404], "permittivity_that_each_adds": [0.01, 0.78, 0.06, 0.37, 0.35, 0.05, 0.04, 0.02, 0.0, 0.03, 0.39, 0.09, 0.18, 0.0, 0.07, 0.12, 0.0, 0.07, 0.15, 0.0, 0.03, 0.09, 0.03, 0.12, 0.0, 0.07, 0.07, 0.12, 0.04, 0.08, 0.01, 0.01, 0.01, 0.03, 0.01, 0.04, 0.02, 0.02, 0.01, 0.0, 0.01, 0.0, 0.15, 0.01, 0.16, 0.06, 0.0, 0.03], "other_optical_frequencies_cm-1": [53, 64, 88, 93, 97, 103, 114, 117, 136, 149, 150, 171, 178, 191, 195, 219, 241, 257, 267, 279, 381, 383, 414, 415, 440, 443, 457, 478, 507, 524, 542, 567, 592, 643, 644, 655, 703, 704, 714, 735, 759, 763, 966, 966, 974, 1224, 1226, 1226, 1287, 1287, 1401], "highest_polar_longitudinal_frequency_cm-1": 1448}, "structure": {"cell": {"a": 6.277, "b": 4.957, "c": 12.746, "beta": 91.27}, "sites": [["Rb", "2e", 0, 0.2066, 0.25], ["Li", "4g", 0.4962, 0.1713, 0.3656], ["Ga", "4g", 0.2348, 0.3166, 0.5643], ["B", "2f", 0.5, 0.6658, 0.25], ["B", "4g", 0.195, 0.184, 0.9587], ["O", "2f", 0.5, 0.3971, 0.25], ["O", "4g", 0.0447, 0.3007, 0.8938], ["O", "4g", 0.242, 0.0883, 0.4495], ["O", "4g", 0.3022, 0.331, 0.0349], ["O", "4g", 0.4007, 0.179, 0.6712]], "relaxed_in": "r²SCAN", "starting_structure": "a measured one from the Crystallography Open Database"}, "ground_state": {"method": "r²SCAN", "program": "dft", "energy_above_hull_meV_per_atom": 4, "magnetic_order": "none"}, "notes_on_the_results": {"notes": ["Of the 3.99 that the ions add to the mean permittivity, 0.78 comes from the vibration at 63 cm⁻¹ (kinetic energy 73% Rb and 16% O), 0.39 from that at 187 cm⁻¹ (69% O and 24% Ga) and 0.37 from that at 72 cm⁻¹ (78% Rb and 10% O). The polar vibrations' mean frequency, weighted by what each adds and taken over inverse squares, is 108 cm⁻¹.", "The lowest optical vibration's kinetic energy is 86% Rb, and the highest one's 71% B and 29% O.", "The structure's symmetry forbids piezoelectricity."]}, "run_times": {"this_property": ["r²SCAN DFPT Γ-point phonons, permittivity and Born charges with their ground state (34 atoms, 24 k-points, further k-points of its own for the field's response): 99 s on 16 vCPUs (Intel Xeon)."]}}